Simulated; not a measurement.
{"fragment": "CH3OH", "formula": "CH4O", "covered_by": "PhEt*, 3 in the cell, or 1.7 a nm²", "abbreviations": {"PhEt": "ethylbenzene, C8H10"}, "face": "Mo(110)", "about": "Part of a network of reactions for the thermal atomic layer deposition of Mo on itself. The slab was cut from the crystal at rev-vdW-DF2's lattice (a = 3.149 Å), and is 6.7 Å thick, with its lowest 50% of atoms held. In rev-vdW-DF2's tests of this slab with Cl, CO and an adatom, a finer k-mesh than the energies' moved an energy of adsorption by up to 0.03 eV (1.5%), a wider cell (where the site was the same) by 0.02 eV (0.8%), and more held layers by 0.02 eV (0.9%), where the percentages are of those energies' mean size. ", "method": "Plane-wave PAW DFT in our DFT code. rev-vdW-DF2 made the structures and vibrations, from starts that learned potentials proposed, and r²SCAN+rVV10, optB88-vdW and RPBE are single points on those structures. optB88-vdW is close kin to rev-vdW-DF2, so their agreement shows little. RPBE has no dispersion, so it binds large fragments too weakly, to the slab and to each other. A star marks what is adsorbed. Energies are electronic, with no zero-point energy unless they say so. PET-MAD ran with D3 dispersion. The slab is Mo100, with its lowest 50 atoms held, in a cell of 1.75 nm² by 25 Å, with a dipole correction. Its k-mesh is 2×2 shifted for structures and 3×3 for energies, which are extrapolated from a Gaussian smearing of 0.2 eV. Each energy had a search for lower electronic states. rev-vdW-DF2's also tested for a magnet, and the other methods have spin only where it found one. In a bond or a structure the slab's atoms are marked (s) and the layer's (l), and z is from the slab's highest atom under the layer alone. Atoms count as bonded within 1.22 times the sum of their covalent radii plus 0.1 Å, and hollows of different stacking aren't told apart. Wavenumbers are with the slab held still, so by the reduced mass the stretch of a bond to one of its atoms is too low, by up to about half where that atom is much the lighter. The layer is held still too, so the stretch of a heavy atom's bond to one of its light atoms can be several times too low. The layer's copies are spectators, and whatever the equation names is added to them. Every structure has that same count, which stay whole on the slab but are arranged anew, and its energy is taken against the layer alone, as its own search arranged it, which needn't be the lowest way. What is added can squeeze the spectators into the rest of a small cell, which can cost more than on a wide face at this coverage. Only a metal atom that is added, bare or in a complex, may bond to spectators, and not if one of its ligands is their like. Any other bond to one counts as another species, and so as another step. Whether such a layer would form, or last at a process's temperature, isn't tested here.", "the_layer_alone_in_rev-vdW-DF2": {"copies_by_their_bonds": {"C to 1 Mo (×3); C to 2 Mo (×2); C to 3 Mo": 3}}, "known_errors": ["Against 9 binding energies of H, O and small molecules on Ru, Rh and Ir, derived from measurements, the mean absolute error was 0.33 eV (29% of the mean size) in rev-vdW-DF2, 0.49 (43%) in r²SCAN+rVV10, 0.33 (29%) in optB88-vdW and 0.29 (25%) in RPBE. In rev-vdW-DF2, all of them were too strong. RPBE's error is mostly that of NH₃ and two alkanes, which it binds too weakly or not at all. In rev-vdW-DF2, 7 differences between them of over 0.2 eV (0.61 on average) were 25% off, and 100% had the right sign. So rev-vdW-DF2 missed our pass mark (0.2 eV and 25%, with differences under 50% off and 85% right in sign). Trends between faces are barely tested. No measured case had a halogen, a precursor or a large ligand, or was on Mo or a compound.", "That check is of clean faces. Among spectators only two values were checked, water's binding among O on Ru and CO's barrier to burning among O on Rh (with 0.44 of a layer, against the measured 0.5), and the mean absolute error was 0.18 eV (20% of the mean size) in rev-vdW-DF2, 0.33 (37%) in r²SCAN+rVV10, 0.18 (21%) in optB88-vdW and 0.27 (30%) in RPBE. These are too few for a pass.", "A lower arrangement may exist. A fragment that is no step's reactant has seldom had such a start.", "Of 161 random states and tops on covered faces, a search twice as long from another seed found one lower by over 0.1 eV for 29 (18%), by 1.12 eV at most, and only a higher one for 25. It found one for 1 of the 2 that had none.", "In 14 random cases with no spin in the narrower cells, VASP's r²SCAN+rVV10 gave the saddles' heights over their two ends within 0.008 eV of this program's on average (1.0% of their mean size), and 0.04 eV at worst."], "search": "The learned potential PET-MAD relaxed 73 starts, and then 32 changes to the lowest. Another learned potential relaxed the lowest again. DFT relaxed 4 of the proposed structures.", "reaction": "CH3OH(g) → CH3OH*", "its_energy_eV": {"covered": {"rev-vdW-DF2": -0.62, "r²SCAN+rVV10": -0.71, "optB88-vdW": -0.67, "RPBE": 0.15, "range": "0.86 eV, 160% of their mean size (0.09 eV without RPBE)", "signs": "differ, but only by RPBE's"}, "clean": {"rev-vdW-DF2": -0.84, "r²SCAN+rVV10": -0.96, "optB88-vdW": -0.87, "RPBE": -0.27}}, "rise_from_the_clean_face_eV": {"rev-vdW-DF2": 0.22, "r²SCAN+rVV10": 0.26, "optB88-vdW": 0.2, "RPBE": 0.42, "range": "0.22 eV, 80% of their mean size (0.06 eV without RPBE)", "signs": "agree"}, "in_rev-vdW-DF2": {"bonded": "O to 1 Mo", "bonded_on_the_clean_face": "O to 1 Mo", "bonds_to_the_slab_Å": {"O5–Mo(s)": [2.32]}, "own_bonds_Å": {"C1–H2": 1.1, "C1–H3": 1.1, "C1–H4": 1.1, "C1–O5": 1.45, "O5–H6": 0.99}, "bader_charge_e": -0.07, "bader_charges_e": {"C1": 0.45, "H2": 0.01, "H3": 0.01, "H4": 0.04, "O5": -1.11, "H6": 0.53}, "work_function_eV": {"the_layer_alone": 3.58, "with_it": 3.4}, "wavenumbers_cm-1": "65 75 113 145 170 238 476 953 1024 1120 1266 1400 1424 1432 2919 2992 3039 3371", "to_the_nearest_spectators_Å": ["H2–H(l) 2.36", "O5–H(l) 2.74", "H4–H(l) 2.87"], "structure_Å": "C1 0.00 0.00 3.22; H2 -0.79 0.74 3.00; H3 -0.14 -0.42 4.23; H4 0.98 0.49 3.14; O5 0.00 -1.07 2.25; H6 -0.85 -1.58 2.28; Mo(s) -0.04 -0.77 -0.04; H(l) -2.86 1.77 2.58; H(l) 0.95 -3.64 2.08; H(l) 2.73 2.74 2.85"}, "notes": ["Some of the clean face's values are from a cell of another width."], "run_times": ["a search for a fragment's layers with the learned potential PET-MAD (226 atoms): 3,383 s on 16 vCPUs (AMD EPYC).", "anneals by molecular dynamics, and relaxations with a learned potential, and not DFT (154 atoms): 136 s on one shared H100.", "relaxations with a learned potential, and not DFT, 2 runs (154 to 160 atoms): 2 to 3 s each on one shared H100.", "rev-vdW-DF2 relaxation of a slab in our DFT code, 9 runs (154 to 160 atoms): 256 to 1,378 s each on 16 vCPUs (AMD EPYC, Intel Xeon).", "a run of our DFT code that needed more memory, 2 runs (154 to 160 atoms): 186 to 361 s each on 16 vCPUs (AMD EPYC, Intel Xeon).", "rev-vdW-DF2 single point on a slab in our DFT code, with a search for lower electronic states, 2 runs (154 to 160 atoms): 259 to 332 s each on 32 vCPUs (AMD EPYC).", "a search for a fragment's poses with the learned potential PET-MAD (106 atoms): 229 s on 16 vCPUs (AMD EPYC).", "a search for a fragment's poses among spectators with the learned potential PET-MAD (160 atoms): 1,062 s on 16 vCPUs (Intel Xeon).", "rev-vdW-DF2 single point on a slab in our DFT code, with a search for lower electronic states, 2 runs (154 atoms): 61 to 548 s each on 16 vCPUs (AMD EPYC).", "r²SCAN+rVV10 single point on a slab in our DFT code, with a search for lower electronic states, 2 runs (154 to 160 atoms): 332 to 546 s each on 16 vCPUs (AMD EPYC, Intel Xeon).", "optB88-vdW single point on a slab in our DFT code, with a search for lower electronic states, 2 runs (154 to 160 atoms): 117 to 148 s each on 16 vCPUs (AMD EPYC).", "RPBE single point on a slab in our DFT code, with a search for lower electronic states, 2 runs (154 to 160 atoms): 88 to 109 s each on 16 vCPUs (AMD EPYC).", "rev-vdW-DF2 force constants of an adsorbate by finite differences in our DFT code (160 atoms): 3,896 s on 16 vCPUs (Intel Xeon)."]}